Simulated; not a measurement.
{"title": "A matched pair for the selective deposition of HfO₂: HfCl₄, with no inhibitor, on oxidised W and on SiO₂", "precursor": "HfCl₄ [hafnium tetrachloride]", "series": ["Selective deposition: HfCl₄ [hafnium tetrachloride], with no inhibitor, on two surfaces. The first is each member in turn, and the second is amorphous SiO₂ with 4.1 OH per nm²", "Selective deposition: each precursor, with no inhibitor, on two surfaces. The first is amorphous WO₃ with 4.1 OH per nm² (a model of tungsten's native oxide), and the second is amorphous SiO₂ with 4.1 OH per nm²"], "method": "Plane-wave PAW DFT, on periodic slabs. Learned potentials quenched any glass and proposed the poses and paths, and r²SCAN+rVV10 refined the lowest, so it gives the structures, bond lengths and charges. The other functionals' energies are single points on those structures, with hybrids only where the slab has a gap. A lower pose or path may exist, and only a few sorts of first reaction were searched.", "known_errors": "Such calculations failed our test of whether they predict a measured selectivity. A kinetic rule, which we fixed beforehand, turned their energies into a call of growth on one surface, on the other, or with no selectivity. It was right for 22 of 50 published cases (44%), where always saying “no selectivity” is right for 25. Of the 25 selective cases it got 6 and had 3 backwards, and it called 9 of the other 25 selective. Where all the functionals agreed it was right for 19 of 38. On 24 further cases it got 11, as does that same guess. This tests the slabs, the energies and that rule together, and says nothing of any one energy's accuracy. The simpler comparisons of rates that are given here weren't tested themselves, and neither they nor the methods' agreement should be read as a forecast of whether or where a film grows. Each surface is one small, ideal patch, which is taken to stay as it is. A rate is that of the most reactive site that was found, however scarce, so a face with few such sites can seem as reactive as one with many. Steps, grain boundaries, dirt, later reactions, the precursor's decomposition in the gas and the growth of nuclei are left out, so a ratio of first steps' rates isn't a film's selectivity. This method's transition states missed our check against measurements: r²SCAN+rVV10 put 18 of 19, mostly of small molecules on silicon and metals, lower against the gas than experiments do, and was off by 0.38 eV on average (76% of their mean size, or 3.7 decades in a rate at 250 °C), and rev-vdW-DF2 by 0.30 eV (59%). A second check judged r²SCAN+rVV10's mean errors by pass marks that we fixed beforehand. Its measurements are mostly of small molecules, and its desorptions mostly of weakly bound ones, near 200 K. The 55 free-energy barriers to desorption from metals were 22% off, mostly too high, which passes, but is no better than guessing one value for all (rev-vdW-DF2 was 30% off, mostly too low, and misses). Without Au and Ag r²SCAN+rVV10's error is 32%, which would miss. The 31 on bare oxides and graphite were 18% off, which passes (rev-vdW-DF2 was 29% off, and misses). The 20 prefactors of desorption were 1.5 decades off, mostly too high, which only just passes, but is no better than guessing one value for all. The 16 free-energy barriers to a first reaction on metals were 26% off, mostly too low, which misses (rev-vdW-DF2 was 26% off, mostly too low, and misses). The 14 free-energy barriers to a layer's decomposition on metals were 51% off, mostly too high, which misses, and is no better than guessing one value for all (rev-vdW-DF2 was 50% off, and misses). The worst was four times too high, in a perfect layer that left its fragments no free site, and 3 more layers gave no value. The 10 chances that a precursor reacts at a collision were 4.2 decades off, too high in 8, which misses, and is no better than guessing one value for all (rev-vdW-DF2 was 4.0 decades off, too high in 8, and misses). About half of those references are our estimates from the dose that saturates a face, whereas the calculation is for its best site. The 12 chances that H₂ or CH₄ reacts at a collision with a metal were 1.6 decades off, too high in 12, which passes (rev-vdW-DF2 was 1.0 decades off, too high in 10, and passes). The 43 full layers' densities were 27% off, which misses. On metals the outcome was right for 42 of 43 molecules that react on heating, and 18 of 27 that leave whole, which misses. Another 5 of its slowest cases hadn't ended. No rate was checked for a precursor of Mo, Ru or Hf, on a native oxide, or for any precursor on a layer. The SiO₂ slab isn't in its lowest form. The values here count from the slab as it was prepared, unless they say otherwise.", "definitions": "Energies are electronic ones, in eV, with no zero-point term. A binding energy, a top and a reaction energy count from the surface and the molecule apart, and are negative where they lie lower. A reaction's top is its highest saddle, or what stands in for one, and its products may lie higher still. Its barrier is that top above the whole molecule's bound state, as it's given. No barrier was searched between that state and the gas or a path's start, so the desorption barrier is taken as the binding's size. A reaction's values are those of the site where its path was followed, and its product may lie lower at another. A table of the fastest reaction's rates takes each method's own fastest at each temperature. A star marks what is bound to the surface, and ·H a molecule or ligand that has taken up a hydrogen.", "rates": {"about": "Rates are by transition-state theory, from each named method's energies on r²SCAN+rVV10's structures, with a value for each temperature. The spread is the range of the methods' logarithms. rev-vdW-DF2 and optB88-vdW are close kin, so their agreement shows little. Gases are ideal, with their translation, rigid rotation, symmetry number and spin. Calculated vibrations are r²SCAN+rVV10's harmonic ones, of the whole molecule and of the surface's light atoms that it engages. A small imaginary one counts as real, and any under 50 cm⁻¹ is raised to that. Every site is taken to cover 0.2 nm², to match the calculated one, to ignore its neighbours and to trap each molecule that strikes it while it's empty. Desorption follows from that by detailed balance. “At once” marks a constant over kT/h, about 10¹³ s⁻¹, where this theory fails and no spread is given. A reaction's rate is how fast an unreacted site is converted for good, if that were its only reaction. A product can fall back until its by-product leaves, or until a further step uses it up, which is assumed to take a second. Only the time that a site spends unreacted is counted, so a rate can exceed that step's. The rate includes the wait for a molecule, so it can't exceed the collisions, and methods that all reach that limit may still differ on the barrier. Tunnelling, other conformers and a weakly bound molecule's free gliding are left out, so the spread isn't the whole error. These are single steps on an ideal face, and not rates of growth.", "celsius": [150, 250, 350], "pressures_Pa": {"precursor": 10}}, "surfaces": {"oxidised W": {"is": "amorphous WO₃ with 4.1 OH per nm² (a model of tungsten's native oxide)", "note": "This is one patch of 1.5 nm² of one glass, whose sites differ from each other and from other patches'. All of its W is W(VI), where a real native oxide has lower oxides and the metal beneath it, which can take or give electrons.", "slab's_band_edges_from_the_vacuum_eV": {"r²SCAN+rVV10": {"highest_filled": -8.19, "lowest_empty": -5.36}, "HSE06-D3(BJ)": {"highest_filled": -8.97, "lowest_empty": -5.14}}}, "SiO₂": {"is": "amorphous SiO₂ with 4.1 OH per nm²", "note": "This is one patch of 1.5 nm² of one glass, whose sites differ from each other and from other patches'. It has strained small rings, and hollows about 5 Å deep.", "slab's_band_edges_from_the_vacuum_eV": {"r²SCAN+rVV10": {"highest_filled": -8.15, "lowest_empty": -1.93}, "HSE06-D3(BJ)": {"highest_filled": -9.09, "lowest_empty": -1.75}}}}, "precursor_on_the_clean_surfaces": {"oxidised W": {"cell": "1.46 nm², 105 atoms before the gas, 1×1 k-points and 540 eV", "doubts": ["Some of these results are doubtful; see the notes after them."], "whole_molecule": {"held_by": "2 bonds between its Hf and the face's O and 2 hydrogen bonds between its Cl and the face's H", "shortest_distances_Å": {"its Hf to the face's O": 2.19, "its Cl to the face's H": 1.98}, "its_most_stretched_bond": "Hf–Cl, by 7%", "bader_charge_of_the_bound_molecule_e": 0.0, "binding_energy_eV": {"r²SCAN+rVV10": -1.28, "rev-vdW-DF2": -1.02, "optB88-vdW": -1.22, "HSE06-D3(BJ)": -1.38, "ωB97M-V": -1.25, "spread": "0.36 eV (28%)"}, "vibrations": "calculated", "desorption": {"log10_prefactor_per_second_at_250_C": 17.3, "log10_rate_constant_per_second": {"r²SCAN+rVV10": [3.0, 5.8, 7.6], "rev-vdW-DF2": [6.1, 8.3, 9.7], "optB88-vdW": [3.8, 6.4, 8.1], "HSE06-D3(BJ)": [1.9, 4.9, 6.8], "ωB97M-V": [3.5, 6.1, 7.9], "spread": [4.2, 3.4, 2.9]}}}, "fastest_reaction_by_r²SCAN+rVV10_at_250_C": {"equation": "O–H* + HfCl₄ → O–HfCl₃* + HCl", "sort": "exchange of its Cl with the face's O–H", "lengths_at_its_top_Å": {"O–H, parting": 1.43, "H–Cl, forming": 1.41, "Hf–O, forming": 2.14}, "barrier_eV": {"r²SCAN+rVV10": 0.46, "rev-vdW-DF2": 0.42, "optB88-vdW": 0.43, "HSE06-D3(BJ)": 0.51, "ωB97M-V": 0.53, "spread": "0.11 eV (24%)"}, "top_eV": {"r²SCAN+rVV10": -0.82, "rev-vdW-DF2": -0.61, "optB88-vdW": -0.79, "HSE06-D3(BJ)": -0.86, "ωB97M-V": -0.71, "spread": "0.25 eV (30%)"}, "reaction_energy_with_the_by_product_in_the_gas_eV": {"r²SCAN+rVV10": -0.73, "rev-vdW-DF2": -0.61, "optB88-vdW": -0.75, "HSE06-D3(BJ)": -0.87, "ωB97M-V": -0.77, "spread": "0.26 eV (36%)"}, "desorption_barrier_of_the_by_product_eV": {"r²SCAN+rVV10": 0.3, "rev-vdW-DF2": 0.2, "optB88-vdW": 0.26, "HSE06-D3(BJ)": 0.22, "ωB97M-V": 0.25, "spread": "0.10 eV (33%)"}, "vibrations": "calculated", "log10_prefactor_per_second_at_250_C": 12.6}, "log10_rate_of_the_fastest_reaction_per_site_per_second": {"r²SCAN+rVV10": [4.2, 4.1, 4.1], "rev-vdW-DF2": [4.2, 4.1, 3.9], "optB88-vdW": [4.2, 4.1, 4.1], "HSE06-D3(BJ)": [4.2, 4.1, 4.1], "ωB97M-V": [4.2, 4.1, 4.0], "spread": [0.0, 0.0, 0.2]}, "notes_on_the_results": {"doubts": ["D3's coefficients for W switch near these structures, by a step of about 0.12 eV for each such atom, so HSE06-D3(BJ)'s values are less sure."]}}, "SiO₂": {"cell": "1.45 nm², 101 atoms before the gas, 1×1 k-points and 540 eV", "whole_molecule": {"held_by": "2 bonds between its Hf and the face's O and 2 hydrogen bonds between its Cl and the face's H", "shortest_distances_Å": {"its Hf to the face's O": 2.32, "its Cl to the face's H": 2.36}, "its_most_stretched_bond": "Hf–Cl, by 6%", "bader_charge_of_the_bound_molecule_e": -0.04, "binding_energy_eV": {"r²SCAN+rVV10": -1.32, "rev-vdW-DF2": -1.03, "optB88-vdW": -1.28, "HSE06-D3(BJ)": -1.36, "ωB97M-V": -1.44, "spread": "0.41 eV (31%)"}, "vibrations": "calculated", "desorption": {"log10_prefactor_per_second_at_250_C": 17.4, "log10_rate_constant_per_second": {"r²SCAN+rVV10": [3.0, 5.7, 7.6], "rev-vdW-DF2": [6.4, 8.5, 9.9], "optB88-vdW": [3.5, 6.2, 8.0], "HSE06-D3(BJ)": [2.5, 5.4, 7.3], "ωB97M-V": [1.6, 4.6, 6.7], "spread": [4.8, 3.9, 3.2]}}}, "fastest_reaction_by_r²SCAN+rVV10_at_250_C": {"equation": "O–H* + HfCl₄ → O–HfCl₃* + HCl", "sort": "exchange of its Cl with the face's O–H", "lengths_at_its_top_Å": {"O–H, parting": 1.39, "H–Cl, forming": 1.43, "Hf–O, forming": 2.1}, "barrier_eV": {"r²SCAN+rVV10": 0.59, "rev-vdW-DF2": 0.57, "optB88-vdW": 0.59, "HSE06-D3(BJ)": 0.63, "ωB97M-V": 0.72, "spread": "0.15 eV (25%)"}, "top_eV": {"r²SCAN+rVV10": -0.73, "rev-vdW-DF2": -0.47, "optB88-vdW": -0.69, "HSE06-D3(BJ)": -0.73, "ωB97M-V": -0.72, "spread": "0.26 eV (36%)"}, "reaction_energy_with_the_by_product_in_the_gas_eV": {"r²SCAN+rVV10": -0.56, "rev-vdW-DF2": -0.43, "optB88-vdW": -0.59, "HSE06-D3(BJ)": -0.66, "ωB97M-V": -0.67, "spread": "0.24 eV (43%)"}, "desorption_barrier_of_the_by_product_eV": {"r²SCAN+rVV10": 0.5, "rev-vdW-DF2": 0.4, "optB88-vdW": 0.49, "HSE06-D3(BJ)": 0.43, "ωB97M-V": 0.49, "spread": "0.10 eV (20%)"}, "vibrations": "calculated", "log10_prefactor_per_second_at_250_C": 12.5}, "log10_rate_of_the_fastest_reaction_per_site_per_second": {"r²SCAN+rVV10": [4.2, 4.1, 4.0], "rev-vdW-DF2": [4.1, 3.7, 3.1], "optB88-vdW": [4.2, 4.1, 4.0], "HSE06-D3(BJ)": [4.2, 4.1, 4.0], "ωB97M-V": [4.1, 4.1, 4.0], "spread": [0.1, 0.4, 0.9]}}}, "comparison": {"about": "These are calculated steps on ideal slabs, and no forecast of whether or where a film grows, even where the methods agree. A rule that we built on such steps called 22 of 50 published cases of selective deposition rightly (44%), where always saying “no selectivity” gets 25. What follows comes from the same states as the rates above. The precursor's uptake is how often an empty site gains it for at least a second. Where the bound molecule stays that long, every collision is assumed to count, less any that a calculated saddle before that state turns back. Otherwise it's the collisions times the chance of its likeliest reaction that leaves its central atom there. It has a range where a product can fall back or carry that atom off, or where the whole molecule, if it ignored its neighbours, would fill most sites but leaves within a second, as the further step that uses that state up takes a second or no time. Where r²SCAN+rVV10 has a by-product leave within that second, its calculated exit is the further step, and gives no range.", "log10_of_the_precursor's_uptake_on_oxidised W_over_that_on_SiO₂": {"r²SCAN+rVV10": [0.0, 0.0, 0.0], "rev-vdW-DF2": [0.1, 0.4, 0.9], "optB88-vdW": [0.0, 0.0, 0.1], "HSE06-D3(BJ)": [0.0, 0.0, 0.0], "ωB97M-V": [0.0, 0.0, 0.0], "spread": [0.1, 0.4, 0.9]}, "at_250_C": "By r²SCAN+rVV10, on oxidised W the precursor is taken up by reacting (O–H* + HfCl₄ → O–HfCl₃* + HCl), at about 10^4 s⁻¹. On SiO₂ the precursor is taken up by reacting (O–H* + HfCl₄ → O–HfCl₃* + HCl), at about 10^4 s⁻¹. Its calculated uptake is within tenfold on the two by all 5 methods. It's over 1 s⁻¹ on both by all 5 methods."}, "run_times": {"about": "Measured hours of all the calculations that this pair draws on, most of which other records share. A card is a GPU.", "programs": ["dft", "dft", "PET-MAD-S 1.6.0", "simple-dftd3 1.7"], "r²SCAN+rVV10": {"core_hours": 133.32}, "rev-vdW-DF2": {"core_hours": 3.46}, "optB88-vdW": {"core_hours": 3.46}, "HSE06-D3(BJ)": {"core_hours": 0.13, "card_hours": 0.05}, "ωB97M-V": {"core_hours": 0.29, "card_hours": 0.14}, "searches, and other runs": {"core_hours": 79.12, "card_hours": 0.09}}}